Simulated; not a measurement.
{"formula": "CsNa2VO4", "space_group": "I-42m", "property": "electric field gradients and quadrupole couplings", "method": {"name": "r²SCAN", "program": "dft", "known_error": "In our tests on 74 crystals, 83 quadrupole couplings of various elements lay typically 10% from the measured ones, and within 25% four times in five, though small ones can be far off."}, "notes": ["The gradients are for atoms at rest. Vzz is the tensor's principal value of largest size. A coupling is the size of eQVzz/h, for the isotope's tabulated quadrupole moment Q (Stone, IAEA, INDC(NDS)-0833, 2021).", "The remaining notes are on the crystal's structure and ground state.", "In a chromate or an alkali metal's vanadate, the gap in r²SCAN can be too wide, as four were by 15 to 23% in our tests."], "caution": "Some of these results are doubtful; see the notes after them.", "structure": {"cell": {"a": 5.878, "c": 7.737}, "sites": [["Cs", "2a", 0, 0, 0], ["Na", "4d", 0, 0.5, 0.25], ["V", "2b", 0, 0, 0.5], ["O", "8i", 0.1674, 0.1674, 0.3695]], "relaxed_in": "r²SCAN", "starting_structure": "a calculated one from the Alexandria database"}, "values": {"sites": {"Cs": {"Vzz_1e21_V_per_m2": -2.96, "asymmetry": 0.0, "isotope": "133Cs", "quadrupole_coupling_size_MHz": 0.245, "highest_NQR_line_MHz": 0.053}, "Na": {"Vzz_1e21_V_per_m2": 1.6, "asymmetry": 0.0, "Vzz_axis": "along c", "isotope": "23Na", "quadrupole_coupling_size_MHz": 4.01, "highest_NQR_line_MHz": 2.01}, "V": {"Vzz_1e21_V_per_m2": -1.69, "asymmetry": 0.0, "isotope": "51V", "quadrupole_coupling_size_MHz": 2.12, "highest_NQR_line_MHz": 0.455}, "O": {"Vzz_1e21_V_per_m2": 1.49, "asymmetry": 0.84, "isotope": "17O", "quadrupole_coupling_size_MHz": 0.923, "highest_NQR_line_MHz": 0.251}}}, "ground_state": {"method": "r²SCAN", "program": "dft", "energy_above_hull_meV_per_atom": 31, "magnetic_order": "none"}, "notes_on_the_results": {"notes": ["Where the asymmetry is near 1, Vzz's sign and axis say little."]}, "run_times": {"this_property": ["r²SCAN single point with electric field gradients (8 atoms, 7×7×7 k-mesh): 12 s on 4 vCPUs (Intel Xeon)."]}}